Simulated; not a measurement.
{"formula": "YAgO2", "space_group": "P6_3/mmc", "property": "band gap under pressure", "method": {"name": "r²SCAN, from cells of slightly less and more volume with the shape and atoms relaxed, at 0 K", "program": "dft", "known_error": "In our tests of r²SCAN on nine mostly stiff crystals without moments, the gap's dE/d ln V was on average 1.0 eV from the measured one and its dE/dP 7 meV per GPa, though a soft crystal's error per GPa can be many times that."}, "notes": ["The remaining notes are on the crystal's structure and ground state.", "r²SCAN puts Cu's and Ag's filled d levels too high, so such a compound's gap is typically 0.8 to 1.5 eV too narrow, and can close."], "structure": {"cell": {"a": 3.504, "c": 12.408}, "sites": [["Ag", "2c", "1/3", "2/3", 0.25], ["Y", "2a", 0, 0, 0], ["O", "4f", "1/3", "2/3", 0.0841]], "relaxed_in": "r²SCAN", "starting_structure": "a calculated one from the Materials Project"}, "values": {"gap_slope_with_pressure_meV_per_GPa": 18.5, "gap_slope_with_log_volume_eV": -2.1, "least_direct_gap_slope_with_log_volume_eV": -3.8, "hydrostatic_bulk_modulus_GPa": 113}, "ground_state": {"method": "r²SCAN", "program": "dft", "energy_above_hull_meV_per_atom": 0, "band_gap_eV": 2.89, "magnetic_order": "none"}, "notes_on_the_results": {"notes": ["With 2% less and more volume (steps of 0.02 in ln V), and the shape and atoms relaxed, the pressure changes by +2.36 and −2.17 GPa, which is a bulk modulus of 113 GPa. Each 1% of volume changes a by 0.41% and c by 0.18%.", "The r²SCAN gap changes by +42 meV when squeezed and by −42 meV when stretched, so dE/d ln V is −2.10 eV and dE/dP is 18.5 meV per GPa.", "The least direct gap changes by +77 meV when squeezed and by −76 meV when stretched, so its dE/d ln V is −3.80 eV and its dE/dP is 33.6 meV per GPa."]}, "run_times": {"this_property": ["r²SCAN relaxation in a fixed cell, 5 runs (8 atoms, 363 k-points): from 8 s (1 step) to 16 s (3 steps) on 4 vCPUs (AMD EPYC), summing to 58 s.", "r²SCAN single point with band energies, 3 runs (8 atoms, 98 k-points): from 9 s to 11 s (both of those: bands at 39 k-points) on 4 vCPUs (AMD EPYC), summing to 31 s.", "Together these used 5.9 vCPU-minutes."]}}